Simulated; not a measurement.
{"formula": "La5Bi4Te", "space_group": "Immm", "property": "optical response and colour of a metal", "method": {"name": "r²SCAN+rVV10", "program": "dft", "known_error": "In our tests on 21 metals, its reflectance near 633 nm missed the measured one by 4 percentage points in the median, but by 19 to 28 in copper, TiN and AuAl₂, and in an earlier test by 38 in VN."}, "notes": ["The spectrum is that of independent particles, without local fields or spin–orbit coupling. The free electrons' damping isn't calculated, but taken as 0.1 eV. The transitions between bands are smeared by 0.1 eV, and their lifetimes, which would smooth peaks and dips, are left out.", "A reflectance is a flat surface's at normal incidence, and the colour is that of its mirror reflection in daylight. They and ε are means over polarisations. The film is free-standing and has that mean ε, and the sunlight is AM1.5G. The sphere is far smaller than the wavelength, and a value for a range is a mean over photon energy.", "r²SCAN+rVV10 misplaces the f levels of La, so the transitions from or to them are unreliable.", "The lowest plasmon is taken as the first energy at which ε₁ rises through zero with an ε₂ under 2, or under 5 if that zero is sharp. The strongest peak of energy loss can lie far higher."], "values": {"unscreened_plasma_energy_of_free_electrons_eV": 2.68, "least_unscreened_plasma_energy_over_polarisations_eV": 2.6, "polarisation_of_plasmon_and_onset": "none, as they are those of the mean ε", "lowest_plasmon_eV": 0.75, "interband_onset_eV": null, "width_of_clear_window_above_plasmon_eV": 0.29, "reflectance_percent": {"450 nm": 37, "550 nm": 37, "633 nm": 37, "650 nm": 37}, "permittivity_at_633_nm": {"ε1": 10, "ε2": 10}, "interband_ε2": {"0.5 eV": 1.0, "0.75 eV": 0.48, "1 eV": 0.79, "1.25 eV": 3.7, "1.5 eV": 8.2, "2 eV": 10, "3 eV": 11, "5 eV": 10}, "colour_CIELAB": {"L*": 68, "a*": 0, "b*": 0, "C*": 0}, "sunlight_absorbed_by_an_opaque_piece_percent": 64, "daylight_through_a_10_nm_film_percent": 37, "width_of_hyperbolic_range_eV": 0.0, "absorption_of_a_small_sphere_in_water_um2_per_um3": {"400 to 700 nm": 11, "700 to 1350 nm": 2.9}, "mean_interband_ε2_from_800_to_2500_nm": 2.7}, "structure": {"cell": {"a": 4.669, "b": 6.59, "c": 23.285}, "sites": [["La", "2a", 0, 0, 0], ["La", "4i", 0, 0, 0.2002], ["La", "4i", 0, 0, 0.3986], ["Bi", "4j", 0.5, 0, 0.0992], ["Bi", "4j", 0.5, 0, 0.3006], ["Te", "2d", 0.5, 0, 0.5]], "relaxed_in": "r²SCAN+rVV10", "starting_structure": "a calculated one from the Alexandria database"}, "ground_state": {"method": "r²SCAN+rVV10", "program": "dft", "energy_above_hull_meV_per_atom": 3, "magnetic_order": "none"}, "notes_on_the_results": {"notes": ["The free electrons' plasma energy is 2.68 eV (2.7 along a, 2.7 along b and 2.6 along c). With the transitions between bands, the lowest plasmon lies at 0.75 eV, where the mean ε₁ rises through zero and ε₂, with the free electrons' part, is 2.2. With such a loss a zero counts only if its width is under a fifth of its energy, and this one's width is 0.10 eV, which depends on the assumed damping. By axis, the lowest plasmons are: 0.75 eV along a, 0.74 eV along b and 0.76 eV along c.", "Up to 8 eV, the mean ε₂ of the transitions between bands has local peaks of 13 at 3.4 eV and 11 at 4.8 eV. It is already over 1 at 0.3 eV, the lowest energy that is looked at, so no onset is given. But it falls under 1 higher up. Counting only energies below 5 eV, it stays there longest from 0.52 eV, and that stretch ends at 1.04 eV. It stays under 1 from the plasmon up to 1.04 eV, which is a clear window of 0.29 eV.", "Between 0.5 and 5 eV, a small sphere of it in water absorbs with its most prominent peak at 0.68 eV, where its cross-section for each volume is 25 μm² per μm³ and ε is −3.3 + 2.6i for the polarisation that absorbs most. By 5 eV that cross-section has risen further, to 47. The sphere's plasmon needs ε₁ near −3.5 and a small ε₂.", "From 4.80 eV to 4.98 eV, ε₁ is negative for one polarisation and positive for another. But to count as hyperbolic it has to be larger in size than ε₂ in both, and no such range is 0.05 eV wide. Within that stretch it comes nearest at 4.92 eV, where ε is −0.36 + 9.8i along a, −0.26 + 11i along b and 0.49 + 11i along c."]}, "run_times": {"this_property": ["r²SCAN+rVV10 single point with independent-particle optics (10 atoms, 160 k-points, 155 empty bands, k·p interpolation between the k-points): 62 min on 16 vCPUs (AMD EPYC)."]}}